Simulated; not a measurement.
{"formula": "Y2Ir3PtGe4", "space_group": "P-4m2", "property": "electric field gradients and quadrupole couplings", "method": {"name": "r²SCAN", "program": "dft", "known_error": "These runs use's own PAW data, which differ from the ground state's."}, "notes": ["The gradients are for atoms at rest. Vzz is the tensor's principal value of largest size. A coupling is the size of eQVzz/h, for the isotope's tabulated quadrupole moment Q (Stone, IAEA, INDC(NDS)-0833, 2021). A site's number counts its element's sites in the structure's order.", "Spin–orbit coupling is left out, which can move the gradients at and beside Ir and Pt. In our tests it moved some heavy elements' by next to nothing, and Bi's in Bi₂Se₃ by over half.", "We haven't compared a gradient at Pt with measurement, so the known error doesn't cover it."], "caution": "Some of these results are doubtful; see the notes after them.", "structure": {"cell": {"a": 4.169, "c": 10.26}, "sites": [["Y", "2g", 0, 0.5, 0.2579], ["Ir", "1a", 0, 0, 0], ["Ir", "2g", 0, 0.5, 0.6291], ["Pt", "1b", 0.5, 0.5, 0], ["Ge", "1c", 0.5, 0.5, 0.5], ["Ge", "1d", 0, 0, 0.5], ["Ge", "2g", 0, 0.5, 0.8619]], "relaxed_in": "r²SCAN", "starting_structure": "a calculated one from the Alexandria database"}, "values": {"sites": {"Y": {"Vzz_1e21_V_per_m2": 4.42, "asymmetry": 0.15}, "Ir1": {"Vzz_1e21_V_per_m2": -5.4, "asymmetry": 0.0, "Vzz_axis": "along c", "isotope": "191Ir", "quadrupole_coupling_size_MHz": 107, "highest_NQR_line_MHz": 53.3}, "Ir2": {"Vzz_1e21_V_per_m2": 1.92, "asymmetry": 0.47, "Vzz_axis": "at right angles to c", "isotope": "191Ir", "quadrupole_coupling_size_MHz": 37.8, "highest_NQR_line_MHz": 19.6}, "Pt": {"Vzz_1e21_V_per_m2": 3.13, "asymmetry": 0.0}, "Ge1": {"Vzz_1e21_V_per_m2": -4.4, "asymmetry": 0.0, "isotope": "73Ge", "quadrupole_coupling_size_MHz": 20.9, "highest_NQR_line_MHz": 3.48}, "Ge2": {"Vzz_1e21_V_per_m2": -4.66, "asymmetry": 0.0, "isotope": "73Ge", "quadrupole_coupling_size_MHz": 22.1, "highest_NQR_line_MHz": 3.68}, "Ge3": {"Vzz_1e21_V_per_m2": -6.64, "asymmetry": 0.58, "isotope": "73Ge", "quadrupole_coupling_size_MHz": 31.5, "highest_NQR_line_MHz": 5.1}}}, "ground_state": {"method": "r²SCAN", "program": "dft", "energy_above_hull_meV_per_atom": 34, "magnetic_order": "none"}, "notes_on_the_results": {"notes": ["At Ir2, a coarser mesh of k-points changes the gradient by 13%.", "By Löwdin's projections in the DFT code, Ir1's d orbitals hold 8.11 electrons, and dxy + dx²−y² − (dxz + dyz)/2 − dz² is −0.14, with z along the axis of Vzz; Ir2's d orbitals hold 8.15 electrons, and dxy + dx²−y² − (dxz + dyz)/2 − dz² is +0.02, with z along the axis of Vzz. These counts move charge from anions to cations, so they compare only between sites with like neighbours, and to about 0.03 electron. A positive imbalance makes Vzz more positive, but uneven p orbitals, which aren't counted, often outweigh it.", "The gradient at Pt is what is left of large parts that cancel.", "The gradient at Ir1 and Ir2 is less sure than the known error says.", "At Y, Pt, Ge1, Ge2 and Ge3, a coarser mesh of k-points may change the gradient by up to a quarter, or by 0.04 × 10²¹ V/m² where it is small."]}, "run_times": {"this_property": ["r²SCAN single point with electric field gradients (10 atoms, 2,250 k-points): 89 s on 4 vCPUs (Intel Xeon).", "r²SCAN single point with electric field gradients on a coarser k-mesh as a check (10 atoms, 1,024 k-points): 90 s on 4 vCPUs (Intel Xeon).", "r²SCAN single point (10 atoms, 486 k-points): 43 s on 4 vCPUs (AMD EPYC).", "Together these used 15 vCPU-minutes."]}}